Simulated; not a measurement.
{"formula": "Sc3RuAu2", "space_group": "P4/mmm", "property": "electric field gradients and quadrupole couplings", "method": {"name": "r²SCAN", "program": "dft", "known_error": "These runs use's own PAW data, which differ from the ground state's."}, "notes": ["The gradients are for atoms at rest. Vzz is the tensor's principal value of largest size. A coupling is the size of eQVzz/h, for the isotope's tabulated quadrupole moment Q (Stone, IAEA, INDC(NDS)-0833, 2021). A site's number counts its element's sites in the structure's order.", "Spin–orbit coupling is left out, which can move the gradients at and beside Au. In our tests it moved some heavy elements' by next to nothing, and Bi's in Bi₂Se₃ by over half."], "caution": "Some of these results are doubtful; see the notes after them.", "structure": {"cell": {"a": 3.282, "c": 10.193}, "sites": [["Sc", "1a", 0, 0, 0], ["Sc", "2g", 0, 0, 0.3499], ["Ru", "1d", 0.5, 0.5, 0.5], ["Au", "2h", 0.5, 0.5, 0.174]], "relaxed_in": "r²SCAN", "starting_structure": "a guess, made by putting other elements into a known structure and scaling its cell"}, "values": {"sites": {"Sc1": {"Vzz_1e21_V_per_m2": -0.4, "asymmetry": 0.0, "isotope": "45Sc", "quadrupole_coupling_size_MHz": 2.13, "highest_NQR_line_MHz": 0.457}, "Sc2": {"Vzz_1e21_V_per_m2": 0.32, "asymmetry": 0.0, "isotope": "45Sc", "quadrupole_coupling_size_MHz": 1.73, "highest_NQR_line_MHz": 0.37}, "Ru": {"Vzz_1e21_V_per_m2": 6.07, "asymmetry": 0.0, "isotope": "101Ru", "quadrupole_coupling_size_MHz": 67.5, "highest_NQR_line_MHz": 20.3}, "Au": {"Vzz_1e21_V_per_m2": -7.95, "asymmetry": 0.0, "Vzz_axis": "along c", "isotope": "197Au", "quadrupole_coupling_size_MHz": 105, "highest_NQR_line_MHz": 52.6}}}, "ground_state": {"method": "r²SCAN", "program": "dft", "energy_above_hull_meV_per_atom": 5, "magnetic_order": "none"}, "notes_on_the_results": {"notes": ["By Löwdin's projections in the DFT code, Au's d orbitals hold 9.61 electrons, and dxy + dx²−y² − (dxz + dyz)/2 − dz² is +0.01, with z along the axis of Vzz. These counts move charge from anions to cations, so they compare only between sites with like neighbours, and to about 0.03 electron. A positive imbalance makes Vzz more positive, but uneven p orbitals, which aren't counted, often outweigh it.", "The gradient at Au is less sure than the known error says. Those of linear gold(I) were 11 to 38% too small, and those of square-planar gold(III) up to 1.9 mm/s off, most of all where the measured one is near zero.", "At Sc1, Sc2 and Ru, a coarser mesh of k-points may change the gradient by up to a quarter, or by 0.04 × 10²¹ V/m² where it is small."]}, "run_times": {"this_property": ["r²SCAN single point with electric field gradients (6 atoms, 3,528 k-points): 80 s on 4 vCPUs (Intel Xeon).", "r²SCAN single point with electric field gradients on a coarser k-mesh as a check (6 atoms, 1,800 k-points): 49 s on 4 vCPUs (Intel Xeon).", "r²SCAN single point (6 atoms, 768 k-points): 14 s on 4 vCPUs (AMD EPYC).", "Together these used 9.5 vCPU-minutes."]}}